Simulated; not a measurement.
{"formula": "Ho2NiSn6", "space_group": "Cmmm", "property": "optical response and colour of a metal", "method": {"name": "r²SCAN", "program": "our DFT code", "known_error": "In our tests on 21 metals, its reflectance near 633 nm missed the measured one by 4 percentage points in the median, but by 19 to 28 in copper, TiN and AuAl₂, and in an earlier test by 38 in VN."}, "notes": ["The spectrum is that of independent particles, without local fields or spin–orbit coupling. The free electrons' damping isn't calculated, but taken as 0.1 eV. The transitions between bands are smeared by 0.1 eV, and their lifetimes, which would smooth peaks and dips, are left out.", "A reflectance is a flat surface's at normal incidence, and the colour is that of its mirror reflection in daylight. They and ε are means over polarisations. The film is free-standing and has that mean ε, and the sunlight is AM1.5G. The sphere is far smaller than the wavelength, and a value for a range is a mean over photon energy. The dip is the lowest clear local minimum from 390 to 750 nm, and its place is only rough.", "The 4f electrons of Ho are held in the core, so every transition from or to them is missing.", "The lowest plasmon is taken as the first energy at which ε₁ rises through zero with an ε₂ under 2, or under 5 if that zero is sharp. The strongest peak of energy loss can lie far higher. Over 8 eV ε₁ often grazes zero, so the plasmon can be many eV wide, and another zero could have counted. Its energy hasn't been tested against measurement.", "The remaining notes are on the crystal's structure and ground state.", "Ho is calculated as trivalent, with its 4f electrons held in the core, so their moment and levels are left out. Its PAW file is pslibrary's, regenerated with an added f projector that was set by agreement with VASP.", "The ground state's values with spin–orbit coupling are our DFT code's without it, plus the changes that VASP finds in r²SCAN, since our DFT code can't add it with our PAW files that hold 4f electrons in the core."], "caution": "The crystal's structure or ground state is in some doubt; see the notes after the results.", "structure": {"cell": {"a": 4.317, "b": 22.728, "c": 4.376}, "sites": [["Ho", "4i", 0, 0.1758, 0], ["Ni", "2c", 0.5, 0, 0.5], ["Sn", "4i", 0, 0.4316, 0], ["Sn", "4j", 0, 0.0693, 0.5], ["Sn", "4j", 0, 0.2937, 0.5]], "relaxed_in": "r²SCAN", "starting_structure": "a calculated one from the Open Quantum Materials Database"}, "values": {"unscreened_plasma_energy_of_free_electrons_eV": 4.55, "least_unscreened_plasma_energy_over_polarisations_eV": 2.63, "polarisation_of_plasmon_and_onset": "along a", "lowest_plasmon_eV": 14.25, "interband_onset_eV": null, "reflectance_percent": {"450 nm": 54, "550 nm": 57, "633 nm": 61, "650 nm": 62}, "permittivity_at_633_nm": {"ε1": -4.4, "ε2": 24}, "dip_in_reflectance": {"wavelength_nm": 470, "reflectance_percent": 53}, "interband_ε2": {"0.5 eV": 53, "0.75 eV": 49, "1 eV": 33, "1.25 eV": 30, "1.5 eV": 32, "2 eV": 23, "3 eV": 18, "5 eV": 7.8}, "plasmonic_quality_−ε1/ε2_at_633_nm": 0.18, "colour_CIELAB": {"L*": 80, "a*": 2, "b*": 4, "C*": 4}, "sunlight_absorbed_by_an_opaque_piece_percent": 38, "daylight_through_a_10_nm_film_percent": 21, "width_of_hyperbolic_range_eV": 0.0, "absorption_of_a_small_sphere_in_water_um2_per_um3": {"400 to 700 nm": 13, "700 to 1350 nm": 4.3}, "mean_interband_ε2_from_800_to_2500_nm": 38}, "ground_state": {"method": "r²SCAN", "program": "our DFT code", "energy_above_hull_meV_per_atom": 0, "magnetic_order_without_4f_moments": "none"}, "notes_on_the_results": {"notes": ["The free electrons' plasma energy is 4.55 eV (5.6 along a, 2.6 along b and 4.9 along c). The plasmon is given for light polarised along a, where the crystal conducts best. That polarisation's ε₁ first rises through zero at 2.59 eV, but with an ε₂ of 17 that is too damped to count as a plasmon. The lowest zero that is sharp, or has little loss, is the plasmon at 14.25 eV.", "For light polarised along a, the ε₂ of the transitions between bands is already over 1 at 0.3 eV, the lowest energy that is looked at, so no onset is given. A clear window, in which it stays under 1 just above the plasmon, is looked for only where the plasmon lies under 5 eV.", "At 633 nm, by axis, ε is −8.1 + 23i along a, 1.7 + 29i along b and −7.0 + 21i along c. Depending on the polarisation, it reflects 63% along a, 59% along b and 62% along c, a contrast of 5 points by the unrounded values.", "The absorption of a small sphere of it in water has no strong, clear peak between 0.5 and 5 eV, but rises to 66 μm² per μm³ by 5 eV. The sphere's plasmon needs ε₁ near −3.5 and a small ε₂.", "From 1.03 eV to 2.23 eV, ε₁ is negative for one polarisation and positive for another, and that is the widest of several such stretches. But to count as hyperbolic it has to be larger in size than ε₂ in both, and no such range is 0.05 eV wide. Within that stretch it comes nearest at 1.62 eV, where ε is −7.5 + 30i along a, 10 + 35i along b and −8.2 + 29i along c.", "The remaining notes are on the crystal's structure and ground state.", "Learned potentials relaxed some other structures of this formula and put them higher, and DFT didn't calculate them, so one may still be lower."]}, "run_times": {"this_property": ["Our DFT code, r²SCAN single point with independent-particle optics (9 atoms, 280 k-points, 76 empty bands): 18 min on 4 vCPUs (AMD EPYC)."]}}